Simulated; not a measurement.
{"formula": "V4CN", "space_group": "C2/m", "property": "relaxed structure and formation energy", "method": {"name": "r²SCAN", "program": "dft", "known_error": "On alloys and other crystals with few anions or none in our tests, it missed measured formation enthalpies by 0.05 eV per atom and volumes by 1.5% on average. Its competing phases and elements may have used any of our builds. Put on one zero, their energies agreed within 0.13 meV per atom in nine of ten, but about one magnetic run in fifty ended in another state."}, "notes": ["A learned potential took the relaxation's first steps, and DFT finished it. No distortion of lower symmetry was looked for, except any that an order of spins or orbitals brings, so the crystal may be unstable against one.", "The hull is built from a list of measured and predicted phases of these elements, in the same method. Most of those were relaxed by a learned potential and then loosely by DFT, which in a few left the potential's cell as it was.", "In our tests the cohesive energies of 22 transition metals missed by 0.4 eV per atom on average, and a compound carries its elements' errors in proportion.", "The states at the Fermi level are averaged over about 0.1 eV.", "A label such as V1 counts that element's sites, in the structure's order.", "The formation energy is relative to bcc V, graphite and N₂ molecules."], "values": {"formation_energy_eV_per_atom": -0.813, "energy_above_hull_meV_per_atom": 28, "cohesive_energy_eV_per_atom": 5.99, "band_gap_eV": 0.0, "states_at_fermi_level_per_eV_per_atom": 0.57, "unenhanced_sommerfeld_coefficient_mJ_per_K2_per_mol_of_atoms": 1.35, "density_g_per_cm3": 6.01, "volume_Å3_per_atom": 10.58, "magnetic_order": "none", "dimensions_of_bonding": 3, "is_polar": false, "nearest_neighbours_Å": {"V–N": 2.0, "V–C": 2.01}, "neighbours": {"V1": "2 N at 2.00 Å, 1 C at 2.01 Å and 12 V at 2.75 to 2.88 Å", "V2": "1 N at 2.00 Å, 2 C at 2.01 Å and 12 V at 2.75 to 2.88 Å", "C": "6 V at 2.01 Å [CV₆ octahedron]", "N": "6 V at 2.00 Å [NV₆ octahedron]"}, "lowest_mixture_of_other_formulas": [{"formula": "V2N", "space_group": "P-31m", "share_of_atoms": 0.5, "formation_energy_eV_per_atom": -1.094, "structure_is_from": "the Materials Project"}, {"formula": "V2C", "space_group": "Pnma", "share_of_atoms": 0.5, "formation_energy_eV_per_atom": -0.572, "structure_is_by_analogy": true}], "energy_above_that_mixture_meV_per_atom": 20}, "structure": {"cell": {"a": 10.195, "b": 2.869, "c": 4.97, "beta": 119.2}, "sites": [["V", "4i", 0.1266, 0, 0.4607], ["V", "4i", 0.3736, 0, 0.0419], ["C", "2a", 0, 0, 0], ["N", "2d", 0, 0.5, 0.5]], "relaxed_in": "r²SCAN", "before_relaxation": {"source": "a calculated one from the Alexandria database", "space_group": "C2/m", "cell": {"a": 10.236, "b": 2.891, "c": 5.009, "beta": 119.12}, "sites": [["V", "4i", 0.1258, 0, 0.4583], ["V", "4i", 0.374, 0, 0.0437], ["C", "2a", 0, 0, 0], ["N", "2d", 0, 0.5, 0.5]]}}, "notes_on_the_results": {"notes": ["Through its 1 C and 2 N, V1 shares edges with 3 V, and corners with 9 V (V–N/C–V 91 to 180°). Through its 2 C and 1 N, V2 shares edges with 3 V, and corners with 9 V (V–N/C–V 91 to 180°).", "The crystal lies 28 meV per atom above another structure of this formula, one built by analogy with a form of Ti₄CN, in space group P2_1/c. That structure has a formation energy of −0.842 eV per atom and 10.5 Å³ per atom, and is listed with 12 atoms in its primitive cell. On its own mesh of k-points, that structure's gap is zero in r²SCAN.", "The V₂C in the mixture lies 9 meV per atom below a measured form, which is in space group Pbcn (COD 1533881).", "The relaxed crystal is itself among the listed phases, one from Alexandria.", "No lower state came from starting with parallel or opposed spins."]}, "run_times": {"relaxation_and_ground_state": ["The learned potential PET-OMat, first guess at the structure, which DFT may not use (6 atoms): 6 s on 4 vCPUs (AMD EPYC).", "r²SCAN single point, 10 runs (6 atoms): from 9 s (480 k-points, light settings) to 26 s (480 k-points, spin-polarised, light settings) on 4 vCPUs (Intel Xeon), summing to 2.8 min.", "r²SCAN single point, 2 runs (12 atoms, 288 k-points, spin-polarised, light settings): 8 to 13 s each on 16 vCPUs (Intel Xeon).", "r²SCAN relaxation (6 atoms, 648 k-points, 6 steps): 11 s on 16 vCPUs (Intel Xeon).", "r²SCAN single point with band energies (6 atoms, 768 k-points, bands at 986 k-points): 11 s on 16 vCPUs (Intel Xeon).", "Together these used 23 vCPU-minutes."]}}